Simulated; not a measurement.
{"series": "Core levels of the products of the adsorption of H2S on the bare (100) faces of group IV", "what_changes": "the crystal", "about": "These values are gathered from the members' own records, and the series may have further members that aren't given here. A pair of members is compared in the methods that have both. The methods disagree on it if two put it in opposite orders, each by more than any stated margin, and it's otherwise too close to tell if one is within that margin. Signs are counted likewise. A percentage is null where the mean size is within the margin. Agreement between methods doesn't show that they're right.", "quantities": [{"quantity": "S 2p3/2 binding energy from the clean face's vacuum level, in eV", "methods_and_checks": ["Plane-wave PAW DFT in VASP 6.6.1, as the difference of total energies with and without a core hole, corrected on a surface for the hole's periodic images. Each functional takes the same structure, which r²SCAN+rVV10 in our DFT code relaxed, mostly from a learned potential's proposal. Each element's binding energies are tied to one measured line, so the functionals' agreement on their size shows little, and it's their changes between members that test them. The runs have a frozen core, and on our test molecules r²SCAN's 2p shifts of Al, Si, P and S were on average 6 to 7% larger than all-electron PySCF's, by up to 0.6 eV, and some metals' were off by as large a share or more. A small shift whose initial- and final-state parts nearly cancel can be off by a larger one. A member with unlike atoms of an element gives the sort that its note names. Unless the quantity names an element, that atom can be of another element from one member to the next, as the one that binds comes first. Outside metals each face has its own zero, its vacuum level, so a change of binding energy between faces includes that of their potentials, and spectra wouldn't show it as it stands. Members can differ in their site and coverage, and their own records have the known errors."], "members": [{"member": "bare Si(100), with buckled dimers (p(2×2))", "note": "2p3/2 of S in SH, bonded to H, and to Si of the surface; its own record has a doubt; its sort is unchecked against measurements", "r²SCAN": 167.16, "HSE06": 167.12, "PBEsol": 167.14}, {"member": "bare Si₀.₅Ge₀.₅(100), with buckled dimers (p(2×2))", "note": "2p3/2 of S in SH, bonded to H, and to Si of the surface; its sort is unchecked against measurements", "r²SCAN": 167.2, "HSE06": 167.15, "PBEsol": 167.15}], "agreement": {"margin": 0.1, "all methods": {"on_each_member's_sign": {"agree": 2, "disagree": 0}, "on_each_pair's_order": {"agree": 0, "disagree": 0, "too_close_to_tell": 1}}, "HSE06 against r²SCAN": {"on_each_member's_sign": {"agree": 2, "disagree": 0}, "on_each_pair's_order": {"agree": 0, "disagree": 0, "too_close_to_tell": 1}, "mean_difference": -0.045, "mean_absolute_difference_as_percent_of_the_mean_size": 0.0, "mean_absolute_difference_in_changes_between_members_as_percent_of_their_mean_size": null}, "PBEsol against r²SCAN": {"on_each_member's_sign": {"agree": 2, "disagree": 0}, "on_each_pair's_order": {"agree": 0, "disagree": 0, "too_close_to_tell": 1}, "mean_difference": -0.035, "mean_absolute_difference_as_percent_of_the_mean_size": 0.0, "mean_absolute_difference_in_changes_between_members_as_percent_of_their_mean_size": null}}}, {"quantity": "shift from free H2S's S bonded to 2 H, in eV", "methods_and_checks": ["Plane-wave PAW DFT in VASP 6.6.1, as the difference of total energies with and without a core hole, corrected on a surface for the hole's periodic images. Each functional takes the same structure, which r²SCAN+rVV10 in our DFT code relaxed, mostly from a learned potential's proposal. Each element's binding energies are tied to one measured line, so the functionals' agreement on their size shows little, and it's their changes between members that test them. The runs have a frozen core, and on our test molecules r²SCAN's 2p shifts of Al, Si, P and S were on average 6 to 7% larger than all-electron PySCF's, by up to 0.6 eV, and some metals' were off by as large a share or more. A small shift whose initial- and final-state parts nearly cancel can be off by a larger one. A member with unlike atoms of an element gives the sort that its note names. Unless the quantity names an element, that atom can be of another element from one member to the next, as the one that binds comes first. Outside metals each face has its own zero, its vacuum level, so a change of binding energy between faces includes that of their potentials, and spectra wouldn't show it as it stands. Members can differ in their site and coverage, and their own records have the known errors."], "members": [{"member": "bare Si(100), with buckled dimers (p(2×2))", "note": "2p3/2 of S in SH, bonded to H, and to Si of the surface; counted from free H2S's S bonded to 2 H; its own record has a doubt; its sort is unchecked against measurements", "r²SCAN": -3.04, "HSE06": -3.08, "PBEsol": -3.06}, {"member": "bare Si₀.₅Ge₀.₅(100), with buckled dimers (p(2×2))", "note": "2p3/2 of S in SH, bonded to H, and to Si of the surface; counted from free H2S's S bonded to 2 H; its sort is unchecked against measurements", "r²SCAN": -3.0, "HSE06": -3.05, "PBEsol": -3.05}], "agreement": {"margin": 0.1, "all methods": {"on_each_member's_sign": {"agree": 2, "disagree": 0}, "on_each_pair's_order": {"agree": 0, "disagree": 0, "too_close_to_tell": 1}}, "HSE06 against r²SCAN": {"on_each_member's_sign": {"agree": 2, "disagree": 0}, "on_each_pair's_order": {"agree": 0, "disagree": 0, "too_close_to_tell": 1}, "mean_difference": -0.045, "mean_absolute_difference_as_percent_of_the_mean_size": 1.5, "mean_absolute_difference_in_changes_between_members_as_percent_of_their_mean_size": null}, "PBEsol against r²SCAN": {"on_each_member's_sign": {"agree": 2, "disagree": 0}, "on_each_pair's_order": {"agree": 0, "disagree": 0, "too_close_to_tell": 1}, "mean_difference": -0.035, "mean_absolute_difference_as_percent_of_the_mean_size": 1.2, "mean_absolute_difference_in_changes_between_members_as_percent_of_their_mean_size": null}}}, {"quantity": "shift from the substrate's own line, of a surface atom that the species has changed, in eV", "methods_and_checks": ["Plane-wave PAW DFT in VASP 6.6.1, as the difference of total energies with and without a core hole, corrected on a surface for the hole's periodic images. Each functional takes the same structure, which r²SCAN+rVV10 in our DFT code relaxed, mostly from a learned potential's proposal. Each element's binding energies are tied to one measured line, so the functionals' agreement on their size shows little, and it's their changes between members that test them. The runs have a frozen core, and on our test molecules r²SCAN's 2p shifts of Al, Si, P and S were on average 6 to 7% larger than all-electron PySCF's, by up to 0.6 eV, and some metals' were off by as large a share or more. A small shift whose initial- and final-state parts nearly cancel can be off by a larger one. A member with unlike atoms of an element gives the sort that its note names. Unless the quantity names an element, that atom can be of another element from one member to the next, as the one that binds comes first. Outside metals each face has its own zero, its vacuum level, so a change of binding energy between faces includes that of their potentials, and spectra wouldn't show it as it stands. Members can differ in their site and coverage, and their own records have the known errors."], "members": [{"member": "bare Si(100), with buckled dimers (p(2×2))", "note": "2p3/2 of surface Si bonded to 3 Si, and to S of the species; its own record has a doubt; its sort is unchecked against measurements", "r²SCAN": 0.31, "HSE06": 0.3, "PBEsol": 0.3}, {"member": "bare Si₀.₅Ge₀.₅(100), with buckled dimers (p(2×2))", "note": "2p3/2 of surface Si bonded to 3 Ge, and to S of the species; its sort is unchecked against measurements", "r²SCAN": 0.46, "HSE06": 0.47, "PBEsol": 0.43}], "agreement": {"margin": 0.1, "all methods": {"on_each_member's_sign": {"agree": 2, "disagree": 0}, "on_each_pair's_order": {"agree": 1, "disagree": 0}}, "HSE06 against r²SCAN": {"on_each_member's_sign": {"agree": 2, "disagree": 0}, "on_each_pair's_order": {"agree": 1, "disagree": 0}, "mean_difference": 0.0, "mean_absolute_difference_as_percent_of_the_mean_size": 2.6, "mean_absolute_difference_in_changes_between_members_as_percent_of_their_mean_size": 13.3}, "PBEsol against r²SCAN": {"on_each_member's_sign": {"agree": 2, "disagree": 0}, "on_each_pair's_order": {"agree": 1, "disagree": 0}, "mean_difference": -0.02, "mean_absolute_difference_as_percent_of_the_mean_size": 5.2, "mean_absolute_difference_in_changes_between_members_as_percent_of_their_mean_size": 13.3}}}]}